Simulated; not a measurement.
{"formula": "Zr3PdPt2ZnIn2", "space_group": "Amm2", "property": "orbital make-up of the electronic states", "method": {"name": "r²SCAN, with Löwdin's projections of the states", "program": "our DFT code", "known_error": "In our tests on 61 crystals, our DFT code and VASP agreed within 0.05 eV on a centre and 1 point on a share nine times in ten, but another choice of orbitals often changes a share by 10 to 60% of itself, and typically moves a centre by 0.1 eV, or by 0.3 for an early metal's d and 0.7 for a metal's p."}, "notes": ["Our DFT code projects the states on free atoms' orbitals, made orthogonal by Löwdin's method, and our own script averages over energy, so counts and shares are approximate.", "A shell's centre is the mean energy of the middle 80% of its filled states, over all its element's atoms, and its marks are the means around their 10% and 90% points. Its count includes its share of the bonds, so a formally empty shell has one too.", "In our tests against measurement (in arXiv:1505.05245 and arXiv:2007.11150), r²SCAN put the d states of Zn and Cd 1.6 to 3.2 eV too high.", "Energies are from the Fermi level, and states are counted down to −12 eV, or −17 for Zr 4d, Zn 3d, In 5s and In 5p. A shell may have gaps between its marks, so its centre is a mean and needn't be a level. Weight in a distant band can pull a mark far out, and the centre too.", "Densities of states are of both spins, and are converged to about 5%, except beside narrow peaks and in dips. Those at the Fermi level are averaged over about 0.1 eV, so beside a steep edge they take in its tail.", "The rest of the states lies in shells that aren't named, such as most elements' outer s, or in no orbital, as between the atoms. Most metals' empty p shells aren't projected on, so their neighbours' counts and shares take in part of that weight.", "These states are calculated without spin–orbit coupling, which would split In 5p and Pt 5d."], "values": {"filled_shells": {"Zr 4d": {"electrons_per_atom": 3.0, "centre_eV": -2.51, "lower_mark_eV": -5.6, "upper_mark_eV": -0.4}, "Pd 4d": {"electrons_per_atom": 9.3, "centre_eV": -3.62, "lower_mark_eV": -5.0, "upper_mark_eV": -2.3}, "Pt 5d": {"electrons_per_atom": 8.9, "centre_eV": -4.01, "lower_mark_eV": -5.1, "upper_mark_eV": -2.6}, "Zn 3d": {"electrons_per_atom": 9.9, "centre_eV": -7.24, "lower_mark_eV": -7.4, "upper_mark_eV": -6.7}, "In 5s": {"electrons_per_atom": 1.1, "centre_eV": -6.28, "lower_mark_eV": -8.4, "upper_mark_eV": -2.1}, "In 5p": {"electrons_per_atom": 2.5, "centre_eV": -2.92, "lower_mark_eV": -6.3, "upper_mark_eV": -0.5}}, "states_at_the_fermi_level_per_eV_per_atom": 0.29, "mean_states_per_eV_per_atom_in_ranges_from_the_fermi_level": {"−1.5 to 0 eV": 0.58, "−0.3 to 0 eV": 0.53, "0 to 0.3 eV": 0.25, "0 to 1.5 eV": 0.59}, "shares_at_the_fermi_level_percent": {"Zr 4d": 50, "In 5p": 18, "Pt 5d": 10, "Pd 4d": 4, "In 5s": 1, "the rest": 17}, "states_at_the_fermi_level_per_eV_per_atom_of_its_element": {"Zr 4d": 0.43, "Pd 4d": 0.1, "Pt 5d": 0.12, "Zn 3d": 0.005, "In 5s": 0.018, "In 5p": 0.23}}, "structure": {"cell": {"a": 3.494, "b": 12.963, "c": 7.452}, "sites": [["Zr", "2a", 0, 0, 0], ["Zr", "4d", 0, 0.1933, 0.3741], ["Pd", "2a", 0, 0, 0.5626], ["Pt", "4e", 0.5, 0.1654, 0.0883], ["Zn", "2b", 0.5, 0, 0.3094], ["In", "4e", 0.5, 0.1308, 0.7173]], "relaxed_in": "r²SCAN", "starting_structure": "a calculated one from the Open Quantum Materials Database"}, "ground_state": {"method": "r²SCAN", "program": "our DFT code", "energy_above_hull_meV_per_atom": 0, "magnetic_order": "none"}, "notes_on_the_results": {"notes": ["Within 1.5 eV of the Fermi level the density of states, per eV and atom and averaged over about 0.1 eV, is highest (0.94) at +1.45 eV. Within 1.5 eV of the Fermi level it is lowest (0.25) at +0.15 eV."]}, "run_times": {"this_property": ["Our DFT code, r²SCAN single point with density of states (9 atoms, 360 k-points, 1,900-point k-mesh for the density of states): 44 s on 16 vCPUs (AMD EPYC)."]}}